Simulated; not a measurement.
{"formula": "La9In3C2", "space_group": "P-3m1", "property": "magnetic moments under pressure", "method": {"name": "r²SCAN, from cells of slightly less and more volume with the shape and atoms relaxed, at 0 K", "program": "dft", "known_error": "In our tests of r²SCAN on three strongly magnetic metals, the net moment's fall with pressure was within 12% of the measured one in two of them, but three times too small in YFe₂, and in 29 crystals whose d ln m/d ln V was 1 or more, another meta-GGA found no magnetic order in half, and typically differed by a factor of two in the rest."}, "notes": ["The remaining notes are on the crystal's structure and ground state.", "r²SCAN can give a metal moments that are too large, or that the real one lacks, and can choose the wrong order."], "caution": "The crystal's structure or ground state is in some doubt; see the notes after the results.", "structure": {"cell": {"a": 7.339, "c": 9.027}, "sites": [["La", "3e", 0.5, 0, 0], ["La", "6i", 0.1707, 0.8293, 0.329], ["In", "1a", 0, 0, 0], ["In", "2d", "1/3", "2/3", 0.6665], ["C", "2d", "1/3", "2/3", 0.1808]], "relaxed_in": "r²SCAN", "starting_structure": "a calculated one from the Alexandria database"}, "values": {"log_moment_slope_with_log_volume": 1.35, "hydrostatic_bulk_modulus_GPa": 44.2}, "ground_state": {"method": "r²SCAN", "program": "dft", "energy_above_hull_meV_per_atom": 0, "magnetic_order": "ferromagnetic", "kind_of_order_is_decided_in_this_method": false}, "notes_on_the_results": {"notes": ["With 2% less and more volume (steps of 0.02 in ln V), and the shape and atoms relaxed, in the same magnetic order, the pressure changes by +0.91 and −0.85 GPa, which is a bulk modulus of 44.2 GPa. Each 1% of volume changes a by 0.34% and c by 0.33%.", "The integral of the spin density's size, which is 0.10 μB per atom, changes by −2.78% when squeezed and by +2.62% when stretched, so d ln m/d ln V is 1.35. The net moment changes by −0.029 and +0.027 μB per formula unit.", "The remaining notes are on the crystal's structure and ground state.", "The magnetic order is undecided, since a rougher run with opposed spins, which are slight within the atomic spheres, ended near or below parallel spins and wasn't followed up."]}, "run_times": {"this_property": ["r²SCAN relaxation in a fixed cell, 5 runs (14 atoms, 288 k-points, spin-polarised): from 55 s (2 steps) to 2.1 min (5 steps) on 16 vCPUs (AMD EPYC), summing to 7.3 min."]}}